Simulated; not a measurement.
{"formula": "NiV2O6", "space_group": "Pbcn", "property": "surface energy and band edges", "of": {"face": "(1 1 0)", "termination": "VO, with O at 0.51 Å beneath it as cut"}, "method": {"name": "r²SCAN+U (U = 2.4 eV on Ni and 1 eV on V) on a slab, with HSE06 for the band edges that are marked so", "program": "dft", "known_error": "Magnets with a gap are untested, and on ten faces of other crystals ionisation energies were on average 0.8 eV too low in r²SCAN and 0.4 eV off in HSE06, and up to 1.7 and 1.1 too low. No slab in those tests had a U."}, "notes": ["The slab was started in the crystal's magnetic order, and no other was tried at the face.", "The band edges are the crystal's own, and leave out the face's states in the gap.", "The moments are sizes, for each element's outermost atoms, however deep those lie. Each is within a sphere whose radius is about 0.4 of its atom's shortest bond, so a change in that bond at the face changes the value by that alone.", "The cut parts a slightly buckled plane of atoms, and a face that ends in the whole plane can have very different values.", "The cut breaks 23.1 V–O (2.03 to 2.20 Å) bonds per nm², for the two new faces together.", "With a U, the d or f electrons at a face may have several states, and no other was sought.", "The slab is bare and stoichiometric. A learned potential (PET-OMat) chose its cut and starting positions, from which r²SCAN+U relaxed it, with its middle held. A reconstruction may have been missed.", "The remaining notes are on the crystal's structure and ground state.", "In our tests on oxides of divalent Mn or Ni, the gap in r²SCAN with a U was mostly too narrow, by up to 1.8 eV.", "r²SCAN+U can choose the wrong magnetic order, or give one to a crystal that really has none."], "caution": "Some of these results are doubtful; see the notes after them.", "values": {"surface_energy_J_per_m2": 0.91, "ionisation_energy_eV": 8.42, "electron_affinity_eV": 6.28, "ionisation_energy_hse06_eV": 9.1, "electron_affinity_hse06_eV": 6.03, "gap_at_face_eV": 1.73, "filled_surface_states_above_valence_top_eV": 0.4, "tensile_surface_stress_averaged_over_directions_N_per_m": -1.7, "outer_atoms_move_out_from_slab_middle_A": {"V": -0.87, "O": 0.06}, "moment_within_spheres_of_topmost_atoms_μB": {"Ni": 1.64}, "their_moment_within_spheres_in_the_crystal_μB": {"Ni": 1.67}}, "structure": {"cell": {"a": 13.381, "b": 5.531, "c": 4.788}, "sites": [["Ni", "4c", 0, 0.1622, 0.25], ["V", "8d", 0.1618, 0.319, 0.7441], ["O", "8d", 0.0829, 0.1254, 0.9004], ["O", "8d", 0.0966, 0.3944, 0.4389], ["O", "8d", 0.2463, 0.367, 0.0913]], "relaxed_in": "r²SCAN+U (U = 2.4 eV on Ni and 1 eV on V)", "starting_structure": "a calculated one from the Materials Cloud three-dimensional crystals database, as copied in the data set Massive Atomic Diversity", "slab": {"atoms": 144, "thickness_A": 20.4, "surface_cell": {"a": 4.79, "b": 14.48, "gamma": 90.0}}}, "ground_state": {"method": "r²SCAN+U", "program": "dft", "energy_above_hull_meV_per_atom": 7, "magnetic_order": "ferromagnetic", "kind_of_order_is_decided_in_this_method": false}, "notes_on_the_results": {"notes": ["Relaxing forms new V–O bonds of 1.87 Å in place of severed ones.", "It moves V atoms by up to 1.1 Å, so the values are of a face that has rearranged, and may no longer end as it was cut.", "Another cut of this face gives 0.94 J/m².", "The remaining notes are on the crystal's structure and ground state.", "Another structure of this formula, a measured one (COD 2002496) in space group P-1, lies 7 meV per atom below the crystal.", "The magnetic order is undecided, since the lowest states are too close to rank with confidence."]}, "run_times": {"this_property": ["The learned potential PET-OMat, first guess at the structure, which DFT may not use (36 atoms): 7 s on 4 vCPUs (Intel Xeon).", "The learned potential PET-OMat, screening and relaxations of candidate slabs, 5 runs: from 8 s (at most 96 atoms) to 19 min (at most 200 atoms, 12 faces) on 16 vCPUs, summing to 26 min.", "r²SCAN+U relaxation in a fixed cell (72 atoms, 8 k-points, spin-polarised, cell with vacuum, 7 steps): 6 s on one H100 GPU.", "r²SCAN+U relaxation in a fixed cell, 7 runs (spin-polarised, cell with vacuum): from 49 s (36 atoms, 12 k-points, 6 steps) to 6.0 min (144 atoms, 8 k-points, 6 steps) on 16 vCPUs (AMD EPYC), summing to 25 min.", "r²SCAN+U single point (72 atoms, 10 k-points, spin-polarised, cell with vacuum): 4 s on one H100 GPU.", "r²SCAN+U single point, 2 runs (36 atoms, spin-polarised): 52 s (50 k-points) and 64 s (9 k-points, cell with vacuum) on 4 vCPUs.", "r²SCAN+U single point, 12 runs (spin-polarised): from 17 s (36 atoms, 50 k-points) to 3.3 min (144 atoms, 10 k-points, cell with vacuum) on 16 vCPUs (AMD EPYC), summing to 18 min.", "r²SCAN+U single point with band energies, 5 runs (spin-polarised): from 15 s (36 atoms, 30 k-points, bands at 1 k-point) to 6.2 min (144 atoms, 10 k-points, bands at 18 k-points, cell with vacuum) on 16 vCPUs (AMD EPYC), summing to 20 min.", "HSE06 single point with band energies (36 atoms, 30 k-points, bands at 5 k-points, spin-polarised): 2.7 min on 16 vCPUs (AMD EPYC).", "HSE06 single point, 2 runs (spin-polarised, cell with vacuum): 18 min (36 atoms, 9 k-points) and 64 min (72 atoms, 3 k-points) on 16 vCPUs (AMD EPYC).", "HSE06 single point, 2 runs (108 atoms, 3 k-points, spin-polarised, cell with vacuum): 82 min to 1.8 h each on 32 vCPUs (AMD EPYC).", "Together these used 148 vCPU-hours and 10 s of an H100.", "These runs were for 4 cuts of its faces together."]}}